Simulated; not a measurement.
{"guest": "Al", "face": "TiN(100)", "about": "Al in place of N, from the face inwards. That bears on whether it gathers at the face of a growing film of TiN, or is buried in it.", "method": "Plane-wave PAW DFT in VASP 6.6.1, with its usual datasets at 450 eV. rev-vdW-DF2 made the structures, from the proposals of the learned potential PET-MAD. RPBE, BEEF-vdW and r²SCAN+rVV10 are single points on those, with all lengths scaled to each one's own lattice. The face is an ideal one, in a small cell with no other defect, and energies are electronic unless they say otherwise. The slab is Ti48N48, 10.6 Å thick with its lowest 32 atoms held, in a cell of 0.72 nm² by 24.1 Å. Its k-mesh is 3×3 for structures and 4×4 shifted for energies, which are extrapolated from a Gaussian smearing of 0.2 eV, and have a dipole correction. The slab's runs have no spin, and each state was tested for a magnet from one start in rev-vdW-DF2. Against rev-vdW-DF2's, lengths are +1.1% in RPBE, +0.6% in BEEF-vdW, +0.0% in r²SCAN+rVV10. The guest is counted from solid Al, and the atom that it replaces from NH3 less 3/2 H2, in the gas, which needn't be in equilibrium with this compound.", "search": "One N atom was replaced in each of 3 of its planes. At each site, PET-MAD relaxed 32 starts up to 1.5 Å off the site, and DFT the lowest one or two that stayed within 2.4 Å of it and left the other atoms on theirs. Any structure in which whole planes of the film had slid was set aside, even if lower, since these values are for the unfaulted film. The guest may be lower between the atoms, on top of the face, or where a neighbour has filled the site, none of which is sought here, and nor is any barrier.", "known_errors": ["Our check against measurements, mostly quoted ones, had only lone atoms in pure metals, with no halogen and only two on a lattice site. It added the interstitials' zero-point energies. For the deepest H's energy against the enthalpy of solution in the bulk, in 14 cases (H), rev-vdW-DF2 was off by a mean 0.11 eV (24% of their mean size), and by 21% in the changes between them, which met our mark. The first figure is 42% in RPBE, 52% in BEEF-vdW and 23% in r²SCAN+rVV10. For the face's state against the deepest, beside the enthalpy of segregation, in 15 cases (C, S, Si and H), rev-vdW-DF2 was off by a mean 0.29 eV (23% of their mean size), and by 56% in the changes between them, which missed our mark. The first figure is 25% in RPBE, 25% in BEEF-vdW and 30% in r²SCAN+rVV10. Those on a lattice site were off by 0.70 eV (50%) and 0.75 eV (79%), against measurements that we had marked beforehand as weak.", "In random samples, the differences between a case's states and tops moved by a mean 0.01 eV (1% of their mean size) and at most 0.10 eV, in 174 cases, with two more k-points each way in rev-vdW-DF2. Lone atoms' formation energies then moved by a mean 0.01 eV (1% of their mean size) and at most 0.14 eV, in 171 cases. The Bader charges' grid wasn't tested.", "Our DFT code, a second code with its own datasets, differed on the energies between states and tops by a mean 0.02 eV (1% of their mean size) and at most 0.14 eV, in 122 cases, and in r²SCAN+rVV10 by a mean 0.02 eV (1% of their mean size) and at most 0.15 eV, in 122 cases. It didn't repeat the formation energies.", "On lattice sites, a larger slab moved those differences in rev-vdW-DF2 by a mean 0.11 eV (13% of their mean size) and at most 0.53 eV, in 18 cases, and the formation energies by a mean 0.09 eV (5% of their mean size) and at most 0.59 eV, in 20 cases.", "Between the atoms, a larger slab moved those differences in rev-vdW-DF2 by a mean 0.08 eV (4% of their mean size) and at most 0.37 eV, in 9 cases, and the formation energies by a mean 0.05 eV (4% of their mean size) and at most 0.20 eV, in 9 cases.", "With three times the starts, on the same potential, 1 of 119 states and 1 of 15 tops were new or over 0.05 eV lower."], "sites": [{"site_under_the_outermost_atoms_Å": 0.0, "the_guest_lies": "beside or over the vacancy, rather than in it", "formation_energy_eV": {"rev-vdW-DF2": 2.86, "RPBE": 2.32, "BEEF-vdW": 2.7, "r²SCAN+rVV10": 2.99, "range": "0.67 eV, 25% of their mean size", "signs": "agree"}, "energy_over_that_at_4.3_Å_eV": {"rev-vdW-DF2": -5.22, "RPBE": -4.95, "BEEF-vdW": -4.98, "r²SCAN+rVV10": -5.61, "range": "0.66 eV, 13% of their mean size", "signs": "agree"}, "in_rev-vdW-DF2": {"move_off_the_site_Å": 1.45, "height_over_the_clean_face's_outermost_atoms_Å": 1.45, "nearest_neighbours_Å": {"Ti": [2.72, 2.72, 2.72, 2.72]}, "bader_charge_e": -0.55, "largest_move_of_a_film_atom_Å": 0.14, "it_and_its_neighbours_Å": "Al 0.00 0.00 1.45; Ti -2.23 0.00 -0.10; Ti 0.00 -2.23 -0.10; Ti 2.23 0.00 -0.10; Ti 0.00 2.23 -0.10"}}, {"site_under_the_outermost_atoms_Å": 2.1, "the_guest_lies": "in the site", "formation_energy_eV": {"rev-vdW-DF2": 7.63, "RPBE": 6.9, "BEEF-vdW": 7.23, "r²SCAN+rVV10": 8.07, "range": "1.17 eV, 16% of their mean size", "signs": "agree"}, "energy_over_that_at_4.3_Å_eV": {"signs": "agree"}, "in_rev-vdW-DF2": {"move_off_the_site_Å": 0.5, "height_over_the_clean_face's_outermost_atoms_Å": -1.65, "nearest_neighbours_Å": {"Ti": [2.28, 2.35, 2.35, 2.35, 2.35, 2.64], "N": [2.77, 2.77, 2.78, 2.78]}, "bader_charge_e": 0.18, "largest_move_of_a_film_atom_Å": 0.81, "it_and_its_neighbours_Å": "Al 0.00 0.00 -1.65; Ti -0.01 0.00 0.64; Ti 2.28 0.00 -2.23; Ti 0.00 -2.28 -2.23; Ti 0.00 2.28 -2.23; Ti -2.28 0.00 -2.23; Ti 0.00 0.00 -4.29; N 2.11 0.00 0.15; N 0.00 -2.11 0.15; N 0.00 2.11 0.15; N -2.11 0.00 0.15"}}, {"site_under_the_outermost_atoms_Å": 4.3, "the_guest_lies": "in the site", "formation_energy_eV": {"rev-vdW-DF2": 8.08, "RPBE": 7.27, "BEEF-vdW": 7.68, "r²SCAN+rVV10": 8.6, "range": "1.33 eV, 17% of their mean size", "signs": "agree"}, "in_rev-vdW-DF2": {"move_off_the_site_Å": 0.1, "height_over_the_clean_face's_outermost_atoms_Å": -4.2, "nearest_neighbours_Å": {"Ti": [2.29, 2.29, 2.29, 2.29, 2.32, 2.32]}, "bader_charge_e": -0.03, "largest_move_of_a_film_atom_Å": 0.32, "it_and_its_neighbours_Å": "Al 0.00 0.00 -4.20; Ti 2.29 0.00 -4.19; Ti 0.00 -2.29 -4.19; Ti 0.00 2.29 -4.19; Ti -2.29 0.00 -4.19; Ti 0.00 0.00 -1.88; Ti 0.00 0.00 -6.52"}}], "doubts": ["Some of these results are doubtful; see the notes after them."], "notes_on_the_results": {"doubts": ["The state at 2.1 Å isn't the lowest that was found. A structure with one of the film's atoms moved by over 1.5 Å lies 1.49 eV lower, in rev-vdW-DF2 on the structures' mesh, and such structures weren't sought for themselves.", "The state at 4.3 Å may be a magnet, as its test with spin gave no usable energy."]}, "run_times": ["rev-vdW-DF2 single points on a crystal at several volumes in VASP, 2 runs (1 to 2 atoms): 364 to 486 s each on 16 vCPUs (AMD EPYC).", "RPBE single points on a crystal at several volumes in VASP, 2 runs (1 to 2 atoms): 19 to 38 s each on 16 vCPUs (AMD EPYC).", "BEEF-vdW single points on a crystal at several volumes in VASP, 2 runs (1 to 2 atoms): 347 to 399 s each on 16 vCPUs (AMD EPYC).", "r²SCAN+rVV10 single points on a crystal at several volumes in VASP, 2 runs (1 to 2 atoms): 100 to 128 s each on 16 vCPUs (AMD EPYC).", "a search with the learned potential PET-MAD, 4 runs (96 atoms): 50 to 116 s each on 16 vCPUs (AMD EPYC, Intel Xeon).", "rev-vdW-DF2 relaxation of a slab in VASP, with the learned potential PET-MAD choosing the steps, 6 runs (96 atoms): 1,754 to 4,215 s each on 16 vCPUs (AMD EPYC, Intel Xeon).", "rev-vdW-DF2 single point on a slab in VASP, with Bader's charges by critic2, 4 runs (96 atoms): 1,274 to 2,032 s each on 16 vCPUs (AMD EPYC, Intel Xeon).", "RPBE, BEEF-vdW and r²SCAN+rVV10 single points on a slab in VASP, 4 runs (96 atoms): 4,255 to 6,830 s each on 16 vCPUs (AMD EPYC, Intel Xeon).", "rev-vdW-DF2 test for spin in VASP, 4 runs (96 atoms): 7,430 to 27,583 s each on 16 vCPUs (AMD EPYC, Intel Xeon).", "rev-vdW-DF2 relaxation of a molecule, and its single points in four functionals, in VASP, 2 runs (2 to 4 atoms): 132 to 197 s each on 16 vCPUs (AMD EPYC, Intel Xeon)."]}